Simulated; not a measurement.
{"formula": "Tl2MnSnTe4", "space_group": "I-42m", "property": "magnetic ground state among collinear orders", "method": {"name": "r²SCAN+rVV10", "program": "dft", "known_error": "On insulators without a U in our tests, it told rightly whether a magnet has a net moment or is an antiferromagnet in 124 of 135, missed measured ordered moments by 0.4 μB on average, and gave an order to 9 of 22 that really have none. Its competing phases and elements may have used one too. Put on one zero, their energies agreed within 0.13 meV per atom in nine of ten, but about one magnetic run in fifty ended in another state."}, "notes": ["The moments are spins alone, and a site's is that within a sphere whose radius is about 0.4 of its atom's shortest bond.", "The values with spin–orbit coupling rest on a further run, with no atom moved and the spins started along c. All the others leave it out.", "Without a U, the gap in r²SCAN+rVV10 of a compound with moments on an open d shell can be several times too narrow.", "With spin–orbit coupling a gap in r²SCAN+rVV10 is usually too narrow, so it needn't be nearer the real one than the gap without."], "caution": "Some of these results are doubtful; see the notes after them.", "structure": {"cell": {"a": 8.52, "c": 7.067}, "sites": [["Tl", "4c", 0, 0.5, 0], ["Mn", "2a", 0, 0, 0], ["Sn", "2b", 0, 0, 0.5], ["Te", "8i", 0.1774, 0.1774, 0.2491]], "relaxed_in": "r²SCAN+rVV10", "starting_structure": "a measured one from the Crystallography Open Database"}, "values": {"magnetic_order": "antiferromagnetic", "kind_of_order_is_decided_in_this_method": true, "net_moment_μB_per_formula_unit": 0.0, "site_moments_μB": {"Mn": [4.39, -4.39]}, "with_spin_orbit": {"sizes_of_spin_moments_μB": {"Mn": 4.39}}, "without_it_on_the_same_k_points": {"sizes_of_spin_moments_μB": {"Mn": 4.39}}, "list_of_orders": [{"order": "the ground state's order (spins opposed in all of the Mn–Mn pairs at 6.99 Å and none at 7.07 Å)", "energy_meV_per_magnetic_atom": -16.8}, {"order": "spins opposed in half of the Mn–Mn pairs at 6.99 Å and all at 7.07 Å", "energy_meV_per_magnetic_atom": -15.9}, {"order": "spins opposed in half of the Mn–Mn pairs at 6.99 Å and none at 7.07 Å", "energy_meV_per_magnetic_atom": -10.5}, {"order": "parallel spins", "energy_meV_per_magnetic_atom": 0}]}, "ground_state": {"method": "r²SCAN+rVV10", "program": "dft", "energy_above_hull_meV_per_atom": 0}, "notes_on_the_results": {"notes": ["By their coarse meshes of k-points, the list's energies can be several meV off.", "Spins are opposed in all of the Mn–Mn pairs at 6.98 Å and in none at 7.07 Å. The spins form alternating (100) layers, 4.3 Å apart. With its spins parallel, the net moment is 5.00 μB per formula unit, which counts the spin outside the spheres too.", "This is the lowest state found from four collinear starts. The list's distances and energies, per Mn, are from rougher runs with fewer k-points, on the structure relaxed from parallel spins. With the two compared states relaxed and with the full k-points, this state lies 17.2 meV per Mn below parallel spins."]}}